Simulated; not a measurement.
{"formula": "Sr2PdAuP2", "space_group": "P-6m2", "property": "optical response and colour of a metal", "method": {"name": "r²SCAN", "program": "dft", "known_error": "In our tests on 21 metals, its reflectance near 633 nm missed the measured one by 4 percentage points in the median, but by 19 to 28 in copper, TiN and AuAl₂, and in an earlier test by 38 in VN."}, "notes": ["The spectrum is that of independent particles, without local fields or spin–orbit coupling. The free electrons' damping isn't calculated, but taken as 0.1 eV. The transitions between bands are smeared by 0.1 eV, and their lifetimes, which would smooth peaks and dips, are left out.", "A reflectance is a flat surface's at normal incidence, and the colour is that of its mirror reflection in daylight. They and ε are means over polarisations. The film is free-standing and has that mean ε, and the sunlight is AM1.5G. The sphere is far smaller than the wavelength, and a value for a range is a mean over photon energy. The dip is the lowest clear local minimum from 390 to 750 nm, and its place is only rough.", "The lowest plasmon is taken as the first energy at which ε₁ rises through zero with an ε₂ under 2, or under 5 if that zero is sharp. The strongest peak of energy loss can lie far higher."], "values": {"unscreened_plasma_energy_of_free_electrons_eV": 3.8, "least_unscreened_plasma_energy_over_polarisations_eV": 0.2, "polarisation_of_plasmon_and_onset": "across c", "lowest_plasmon_eV": 1.7, "interband_onset_eV": null, "width_of_clear_window_above_plasmon_eV": 0.0, "reflectance_percent": {"450 nm": 39, "550 nm": 40, "633 nm": 28, "650 nm": 26}, "permittivity_at_633_nm": {"ε1": 7.7, "ε2": 5.7}, "dip_in_reflectance": {"wavelength_nm": 690, "reflectance_percent": 22}, "interband_ε2": {"0.5 eV": 0.27, "0.75 eV": 13, "1 eV": 17, "1.25 eV": 7.1, "1.5 eV": 5.9, "2 eV": 6.3, "3 eV": 6.9, "5 eV": 6.7}, "colour_CIELAB": {"L*": 68, "a*": -8, "b*": -2, "C*": 8}, "sunlight_absorbed_by_an_opaque_piece_percent": 57, "daylight_through_a_10_nm_film_percent": 41, "width_of_hyperbolic_range_eV": 0.36, "absorption_of_a_small_sphere_in_water_um2_per_um3": {"400 to 700 nm": 17, "700 to 1350 nm": 11}, "mean_interband_ε2_from_800_to_2500_nm": 9.5}, "structure": {"cell": {"a": 4.228, "c": 8.753}, "sites": [["Sr", "2g", 0, 0, 0.2416], ["Pd", "1c", "1/3", "2/3", 0], ["Au", "1f", "2/3", "1/3", 0.5], ["P", "1d", "1/3", "2/3", 0.5], ["P", "1e", "2/3", "1/3", 0]], "relaxed_in": "r²SCAN", "starting_structure": "a calculated one from the Open Quantum Materials Database"}, "ground_state": {"method": "r²SCAN", "program": "dft", "energy_above_hull_meV_per_atom": 0, "magnetic_order": "none"}, "notes_on_the_results": {"notes": ["The free electrons' plasma energy is 3.80 eV (4.7 across c and 0.2 along c). The plasmon is given for light polarised across c, where the crystal conducts best. With the transitions between bands, the lowest plasmon lies at 1.70 eV, where that polarisation's ε₁ rises through zero and ε₂, with the free electrons' part, is 4.1. With such a loss a zero counts only if its width is under a fifth of its energy, and this one's width is 0.30 eV. By axis, the lowest plasmons are: 1.70 eV across c and none under 8 eV along c.", "Up to 8 eV, the mean ε₂ of the transitions between bands has local peaks of 19 at 0.9 eV and 11 at 2.2 eV. For light polarised across c, the ε₂ of the transitions between bands is already over 1 at 0.3 eV, the lowest energy that is looked at, so no onset is given. But it falls under 1 higher up. Counting only energies below 5 eV, it stays there longest from 0.31 eV, and that stretch ends at 0.54 eV. It is over 1 at the plasmon, so no clear window, in which it would stay under 1, opens there.", "At 633 nm, depending on the polarisation, it reflects 30% across c and 25% along c, a contrast of 5 points.", "Between 0.5 and 5 eV, a small sphere of it in water absorbs with its most prominent peak at 1.62 eV, where its cross-section for each volume is 24 μm² per μm³ and ε is −1.8 + 4.8i for the polarisation that absorbs most. By 5 eV that cross-section has risen further, to 55. The sphere's plasmon needs ε₁ near −3.5 and a small ε₂.", "From 0.3 eV, the lowest energy that is looked at, to 0.66 eV the crystal is hyperbolic: ε₁ is negative for one polarisation and positive for another, and in both larger in size than ε₂. The loss matters least at 0.48 eV, where ε is −68 + 19i across c and 9.6 + 0.04i along c. Its upper end is set by the negative ε₁, and just beyond it ε is −15 + 16i across c. The next widest such range is from 1.15 to 1.45 eV."]}, "run_times": {"this_property": ["r²SCAN single point with independent-particle optics (6 atoms, 500 k-points, 54 empty bands): 14 min on 4 vCPUs (AMD EPYC)."]}}